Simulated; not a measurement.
{"formula": "Ca2RuSi2", "space_group": "C2/m", "property": "plasma frequency and Fermi velocity", "method": {"name": "r²SCAN", "program": "The DFT code and BoltzTraP2 26.3.1", "known_error": "In our tests on 28 metals, its plasma frequencies missed the measured ones by 13% in the median and were mostly too high, most of all in the magnets Fe and FeSn, at 1.7 and 2.6 times the measured."}, "notes": ["BoltzTraP2 interpolated the bands from 850 irreducible k-points. The sums over the Fermi surface are at 300 K, without spin–orbit coupling. The plasma frequency is Drude's, unscreened. All electrons are taken to have one mean free path λ, which isn't calculated. Correlations that make electrons heavier are left out."], "structure": {"cell": {"a": 10.894, "b": 4.294, "c": 10.313, "beta": 120.61}, "sites": [["Ca", "4i", 0.0106, 0, 0.1763], ["Ca", "4i", 0.1862, 0, 0.603], ["Ru", "4i", 0.275, 0, 0.1227], ["Si", "4i", 0.336, 0, 0.9332], ["Si", "4i", 0.4913, 0, 0.3756]], "relaxed_in": "r²SCAN", "starting_structure": "a calculated one from the Alexandria database"}, "values": {"plasma_frequency_eV": 2.79, "rms_fermi_velocity_1e5_m_per_s": 3.69, "resistivity_times_mean_free_path_1e-16_ohm_m2": 24.6, "lowest_plasma_frequency_eV": 2.16, "highest_plasma_frequency_eV": 3.43, "resistivity_times_mean_free_path_along_best_axis_1e-16_ohm_m2": 16.9, "resistivity_times_mean_free_path_along_worst_axis_1e-16_ohm_m2": 39.4}, "ground_state": {"method": "r²SCAN", "program": "dft", "energy_above_hull_meV_per_atom": 56, "magnetic_order": "none"}, "notes_on_the_results": {"notes": ["The plasma frequency is 3.43 eV along b, 2.62 along [101] and 2.16 at 5° from [10−1], with a root mean square of 2.79. On their own k-mesh, these sums have 0.45 states per eV and atom at the Fermi level.", "The resistivity times λ is 16.9 × 10⁻¹⁶ Ω m² along b, 26.6 at 4° from the normal to the bc plane and 39.4 at 4° from c, with a harmonic mean of 24.6."]}, "run_times": {"this_property": ["r²SCAN single point with band energies, 5 runs (10 atoms, 240 k-points): from 9 s (bands at 124 k-points) to 24 s (bands at 850 k-points) on 16 vCPUs (AMD EPYC), summing to 82 s.", "BoltzTraP2, band interpolation and Boltzmann transport, 3 runs (10 atoms, 5 bands): from 3 s (124 irreducible k-points) to 4 s (850 irreducible k-points) on 4 vCPUs (AMD EPYC), summing to 10 s.", "Together these used 23 vCPU-minutes."]}}